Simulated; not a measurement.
{"material": "amorphous SiO₂/largely crystalline HfO₂ with an oxide layer of 75% Ca and 25% Li", "family": "dipole layers between amorphous silica and largely crystalline hafnia", "design": {"dopant": "Ca", "codopant": "Li", "share": 25}, "added_cations_1e14_per_cm2": {"Ca": 5.44, "Li": 1.81}, "method": "Learned potentials made this structure. NEP89 quenched the two films, and PET-MAD relaxed them, and then, with every mass set to 25 u, melted the middle of the stack at 5000 K, held it at 3200 K for 4.5 ps, cooled it to 1400 K in 9 ps and then to 100 K, and relaxed it. r²SCAN at 500 eV (PAW, Γ point, dipole correction) then relaxed it for up to 12 steps, towards 0.12 eV/Å. Atoms tagged 0 stayed where the potentials put them, and those tagged 2 moved as one body. The undoped stacks' and crystalline oxides' values were calculated beforehand in the DFT code, with the same PAW files. A threshold shift is the vacuum step of a blank, which is the same stack with a layer of HfO₂, less this stack's.", "check_against_measurements": "This method missed its check: for six elements, differences between mean shifts were 0.32 V off, where 0.25 was allowed and predicting no change gives 0.44. That supports a large change's direction, and not its size. The other quantities are unchecked. No measured shift was compared for Ca. No measured shift was compared for Li.", "limits": "There is no silicon channel, gate metal or fixed charge, and the layer was put at the interface by hand. The potentials have no explicit long-range electrostatics. PET-MAD's energies favour large dipoles more than r²SCAN's do, so it probably exaggerates differences between layers. The slab's free faces can set its gap. The melt's height is fixed by an assumed volume for each oxide, which the added thickness mostly repeats.", "note": "This is one small glass. Its step scatters from glass to glass by 0.6 to 1.2 V, depending on the layer, so only the mean of many is a prediction. A state's shares are as the DFT code divides it among the atoms, and another division would give other shares.", "zero_of_the_shifts": "The blank only adds HfO₂ to HfO₂, which should shift nothing, yet its vacuum step lies 0.26 ± 0.05 V from that of the stack with no layer, for an unknown cause. So the zero of these shifts is unsure by about that much, and those from the blank were mostly more negative than the measured ones.", "threshold_shift_of_all_cells_V": {"mean": -0.834, "standard_error": 0.082, "cells": 124, "mean_from_the_stack_with_no_layer": -0.563}, "r2SCAN": {"vacuum_step_hafnia_less_silica_eV": -0.028, "slab_gap_eV": 4.162, "highest_filled_state_shares": {"Si": 0.0, "O": 0.95, "Hf": 0.04, "Ca": 0.0, "Li": 0.0}, "lowest_empty_state_shares": {"Si": 0.28, "O": 0.66, "Hf": 0.01, "Ca": 0.05, "Li": 0.01}, "threshold_shift_V": -1.599, "largest_force_left_eV_per_angstrom": 1.261, "dopants": {"Ca": {"effective_coordination_number": 4.32, "oxygen_bond_angstrom": 2.293, "share_of_its_oxygens_on_Si": 0.76, "share_of_its_oxygens_on_Hf": 0.48}, "Li": {"effective_coordination_number": 3.08, "oxygen_bond_angstrom": 2.02, "share_of_its_oxygens_on_Si": 0.5, "share_of_its_oxygens_on_Hf": 0.5}}, "Si_O_Si_bridges": 40, "oxygens_on_one_Si": 16, "O_O_bonds": 0}, "structure_from_the_learned_potentials": {"cell_angstrom": [10.5, 10.5, 28.0], "elements": "Si Si O O Si O O Si O Si Si Si O O O O Si Si O O O O Si O O O O O Si O Si O O O O O Si O Si O Si O O O O O O O O O Si O Si Si Si Si O Si O O O O O Si Si O O O O O O Si O O O O O O Hf O O O O O Hf O O Hf O Hf O O Hf O O O Hf Hf O Hf Hf O O Hf O O O O Hf Hf O Hf Hf Hf O O O O Hf O O O O O O O Hf O Hf Hf O O Hf O O O O Hf Hf Hf O Hf O O O Ca Ca O O O O Li O Ca Ca Ca O Li Ca", "tags": "100111101110010111010010101001011010100111000111111010001110000100111010112212212112222221111121121222211212222121211112221111112122212121211122111111111111111", "positions_angstrom": [[7.78, 5.894, 15.378], [10.06, 7.42, 6.267], [2.42, 7.739, 7.406], [3.464, 7.771, 9.62], [9.462, 9.476, 15.604], [0.973, 3.245, 9.692], [7.52, 5.824, 10.117], [6.4, 3.985, 6.814], [2.069, 8.652, 13.365], [3.973, 1.462, 12.027], [9.448, 3.322, 12.017], [7.18, 6.887, 5.961], [9.618, 8.591, 7.319], [3.656, 10.432, 12.417], [2.889, 2.609, 8.33], [0.453, 9.319, 9.614], [1.387, 2.226, 10.931], [7.561, 4.256, 9.661], [6.654, 5.325, 5.871], [7.701, 8.008, 11.683], [2.307, 5.9, 5.61], [6.117, 7.909, 5.23], [6.888, 6.649, 11.433], [0.992, 3.598, 6.804], [4.064, 4.91, 9.873], [8.722, 7.001, 5.401], [6.954, 4.491, 15.291], [6.251, 1.048, 8.377], [8.091, 9.01, 7.684], [6.793, 5.766, 12.765], [3.432, 8.661, 8.256], [1.887, 0.787, 10.452], [2.998, 0.452, 14.858], [0.709, 1.144, 8.251], [6.376, 3.235, 10.08], [4.889, 4.062, 7.383], [0.082, 5.218, 14.136], [2.571, 5.163, 8.084], [4.986, 8.916, 5.855], [0.342, 7.406, 11.675], [1.408, 10.454, 9.128], [9.189, 5.944, 14.597], [0.806, 8.001, 5.363], [0.138, 6.085, 7.028], [6.625, 2.439, 6.232], [4.468, 8.648, 14.311], [7.285, 0.92, 10.938], [6.857, 7.232, 15.329], [0.008, 2.076, 11.78], [8.855, 3.74, 10.538], [3.9, 6.468, 10.51], [2.778, 10.134, 8.248], [1.6, 7.286, 12.595], [1.266, 2.675, 8.139], [3.678, 4.028, 8.45], [6.469, 0.862, 6.753], [4.706, 1.455, 10.592], [3.302, 9.658, 13.831], [8.438, 2.866, 13.164], [7.447, 4.266, 8.013], [7.717, 10.283, 6.696], [4.834, 8.659, 7.462], [3.55, 8.438, 5.169], [6.225, 1.556, 9.969], [1.484, 5.181, 6.858], [7.299, 7.582, 7.446], [2.675, 2.595, 11.918], [8.146, 9.227, 9.241], [0.481, 4.109, 15.249], [5.354, 0.035, 5.828], [2.874, 6.415, 11.824], [2.321, 7.546, 5.791], [2.59, 2.429, 16.904], [5.001, 4.143, 18.821], [3.557, 4.252, 22.78], [6.002, 7.746, 22.828], [7.798, 0.709, 19.172], [6.322, 5.994, 21.016], [7.439, 0.746, 21.296], [3.688, 4.178, 14.536], [3.601, 5.991, 20.82], [10.23, 4.211, 18.966], [2.47, 7.635, 19.165], [8.856, 9.494, 20.819], [7.439, 4.246, 21.302], [8.81, 7.747, 22.777], [3.556, 0.747, 22.771], [2.19, 7.744, 21.298], [5.997, 0.742, 22.821], [1.14, 4.237, 17.392], [10.314, 0.492, 18.646], [0.097, 8.37, 15.963], [8.994, 9.513, 18.782], [7.985, 5.866, 17.068], [8.803, 0.748, 22.772], [8.309, 9.259, 16.873], [1.262, 7.649, 17.435], [10.104, 5.994, 22.405], [10.251, 7.866, 18.815], [2.19, 4.246, 21.302], [4.855, 9.492, 22.399], [6.321, 2.496, 21.014], [1.076, 9.495, 21.018], [6.509, 4.121, 17.39], [5.181, 2.594, 16.697], [6.001, 4.241, 22.831], [0.098, 2.512, 17.263], [8.849, 2.5, 20.82], [4.853, 5.993, 22.407], [2.187, 0.746, 21.3], [3.6, 2.502, 20.821], [9.195, 5.966, 18.735], [7.442, 7.744, 21.301], [3.883, 2.365, 15.194], [1.071, 5.994, 21.011], [2.368, 9.468, 17.3], [5.448, 9.43, 17.186], [7.688, 7.732, 19.088], [9.105, 2.412, 18.71], [8.808, 4.252, 22.777], [3.603, 9.492, 20.815], [1.07, 2.495, 21.01], [4.919, 0.796, 18.88], [5.352, 5.997, 17.125], [2.447, 4.244, 19.024], [10.293, 0.383, 15.872], [1.298, 0.76, 17.273], [2.391, 0.896, 19.096], [10.102, 9.494, 22.407], [3.893, 5.978, 18.681], [0.752, 7.742, 22.827], [0.746, 0.746, 22.829], [4.852, 2.495, 22.406], [2.656, 6.106, 17.002], [0.75, 4.242, 22.828], [7.7, 4.272, 19.128], [3.559, 7.745, 22.77], [3.961, 9.508, 18.655], [10.101, 2.495, 22.404], [6.46, 7.779, 17.411], [4.814, 2.047, 13.308], [3.865, 2.434, 18.674], [6.326, 9.493, 21.008], [8.849, 5.996, 20.819], [0.128, 5.941, 17.27], [9.722, 7.49, 9.795], [8.875, 10.003, 11.188], [5.34, 6.936, 11.021], [8.663, 9.61, 14.236], [10.385, 4.519, 12.654], [7.894, 2.589, 17.136], [2.665, 4.466, 12.923], [4.985, 7.709, 18.928], [6.707, 8.72, 13.654], [6.391, 3.699, 13.155], [4.138, 6.359, 15.114], [1.369, 6.209, 13.878], [6.4, 0.677, 17.728], [9.29, 2.374, 15.274]]}, "structure_after_r2SCAN": {"cell_angstrom": [10.5, 10.5, 28.0], "elements": "Si Si O O Si O O Si O Si Si Si O O O O Si Si O O O O Si O O O O O Si O Si O O O O O Si O Si O Si O O O O O O O O O Si O Si Si Si Si O Si O O O O O Si Si O O O O O O Si O O O O O O Hf O O O O O Hf O O Hf O Hf O O Hf O O O Hf Hf O Hf Hf O O Hf O O O O Hf Hf O Hf Hf Hf O O O O Hf O O O O O O O Hf O Hf Hf O O Hf O O O O Hf Hf Hf O Hf O O O Ca Ca O O O O Li O Ca Ca Ca O Li Ca", "tags": "100111101110010111010010101001011010100111000111111010001110000100111010112212212112222221111121121222211212222121211112221111112122212121211122111111111111111", "positions_angstrom": [[7.285, 5.853, 14.467], [10.06, 7.42, 6.267], [2.42, 7.739, 7.406], [3.657, 7.729, 9.581], [9.114, 9.477, 15.082], [0.921, 3.24, 9.658], [7.05, 5.839, 10.161], [6.4, 3.985, 6.814], [1.548, 8.848, 12.863], [3.825, 1.345, 11.826], [9.313, 3.435, 11.782], [7.18, 6.887, 5.961], [9.618, 8.591, 7.319], [3.557, 10.3, 12.179], [2.889, 2.609, 8.33], [0.649, 9.036, 9.391], [1.225, 2.162, 10.876], [7.381, 4.325, 9.645], [6.654, 5.325, 5.871], [6.903, 8.182, 11.705], [2.307, 5.9, 5.61], [6.117, 7.909, 5.23], [6.529, 6.657, 11.523], [0.992, 3.598, 6.804], [3.964, 4.834, 9.906], [8.722, 7.001, 5.401], [6.523, 4.435, 14.768], [6.251, 1.048, 8.377], [8.091, 9.01, 7.684], [6.962, 5.74, 12.792], [3.432, 8.661, 8.256], [1.668, 0.681, 10.469], [2.473, 0.53, 14.442], [0.709, 1.144, 8.251], [6.304, 3.194, 10.105], [4.889, 4.062, 7.383], [-0.167, 5.281, 13.863], [2.571, 5.163, 8.084], [4.986, 8.916, 5.855], [-0.243, 7.479, 11.524], [1.381, 10.384, 9.066], [8.911, 5.867, 14.318], [0.806, 8.001, 5.363], [0.138, 6.085, 7.028], [6.625, 2.439, 6.232], [3.818, 8.578, 14.145], [7.135, 0.842, 10.962], [6.408, 7.221, 14.73], [-0.169, 2.135, 11.692], [8.822, 3.933, 10.298], [3.656, 6.388, 10.518], [2.778, 10.134, 8.248], [1.108, 7.382, 12.315], [1.266, 2.675, 8.139], [3.678, 4.028, 8.45], [6.469, 0.862, 6.753], [4.578, 1.415, 10.405], [2.809, 9.67, 13.537], [8.184, 3.045, 12.82], [7.447, 4.266, 8.013], [7.717, 10.283, 6.696], [4.834, 8.659, 7.462], [3.55, 8.438, 5.169], [6.152, 1.499, 9.953], [1.484, 5.181, 6.858], [7.299, 7.582, 7.446], [2.548, 2.499, 11.809], [8.194, 9.142, 9.25], [0.319, 4.07, 14.806], [5.354, 0.035, 5.828], [2.298, 6.457, 11.434], [2.321, 7.546, 5.791], [2.25, 2.441, 16.414], [4.66, 4.099, 18.283], [3.204, 4.179, 22.204], [5.649, 7.673, 22.252], [7.45, 0.65, 18.599], [5.969, 5.921, 20.44], [7.086, 0.673, 20.72], [3.421, 4.186, 13.978], [3.248, 5.918, 20.244], [9.85, 4.16, 18.424], [2.116, 7.57, 18.589], [8.503, 9.421, 20.243], [7.086, 4.172, 20.726], [8.457, 7.674, 22.201], [3.203, 0.674, 22.195], [1.838, 7.67, 20.722], [5.644, 0.669, 22.245], [0.787, 4.194, 16.943], [9.977, 0.383, 18.021], [-0.258, 8.351, 15.392], [8.63, 9.459, 18.218], [7.517, 5.857, 16.528], [8.451, 0.675, 22.196], [7.956, 9.257, 16.299], [0.885, 7.593, 16.89], [9.751, 5.921, 21.829], [9.891, 7.827, 18.233], [1.838, 4.172, 20.726], [4.502, 9.419, 21.824], [5.968, 2.423, 20.438], [0.723, 9.422, 20.442], [6.186, 4.124, 16.849], [4.838, 2.551, 16.19], [5.648, 4.168, 22.256], [-0.225, 2.45, 16.744], [8.496, 2.426, 20.244], [4.5, 5.92, 21.832], [1.834, 0.673, 20.724], [3.247, 2.429, 20.245], [8.784, 5.922, 18.135], [7.089, 7.671, 20.725], [3.521, 2.424, 14.76], [0.718, 5.921, 20.435], [2.028, 9.392, 16.723], [5.138, 9.352, 16.589], [7.337, 7.679, 18.526], [8.761, 2.342, 18.148], [8.455, 4.179, 22.202], [3.25, 9.419, 20.239], [0.717, 2.422, 20.434], [4.583, 0.716, 18.309], [4.926, 5.924, 16.559], [2.112, 4.183, 18.526], [9.976, 0.369, 15.284], [1.0, 0.71, 16.684], [2.056, 0.828, 18.51], [9.75, 9.421, 21.831], [3.526, 5.905, 18.133], [0.399, 7.669, 22.252], [0.394, 0.673, 22.253], [4.5, 2.422, 21.83], [2.259, 5.995, 16.479], [0.398, 4.169, 22.252], [7.349, 4.213, 18.569], [3.207, 7.672, 22.194], [3.628, 9.435, 18.065], [9.748, 2.422, 21.828], [6.104, 7.638, 16.861], [4.7, 1.861, 13.107], [3.552, 2.373, 18.147], [5.974, 9.42, 20.432], [8.497, 5.923, 20.243], [-0.253, 5.887, 16.722], [9.768, 7.418, 9.402], [8.58, 9.671, 11.458], [4.892, 6.491, 11.524], [8.261, 9.671, 13.727], [10.28, 4.638, 12.333], [7.557, 2.556, 16.579], [2.196, 4.469, 12.578], [4.637, 7.639, 18.359], [6.016, 9.141, 13.588], [6.036, 3.641, 12.669], [3.71, 6.317, 14.649], [1.053, 6.365, 13.628], [6.067, 0.596, 17.17], [8.998, 2.374, 14.834]]}, "run_times": ["melt and quench of 2 cells with the learned potential PET-MAD, 64 runs (159 atoms): 1,928 to 5,851 s each on 4 vCPUs (AMD EPYC, Intel Xeon).", "r²SCAN relaxation, 124 runs (159 atoms): 124 to 1,254 s each on 16 vCPUs (AMD EPYC, Intel Xeon).", "HSE06 single point, 4 runs (159 atoms): 362 to 1,818 s each on 16 vCPUs (AMD EPYC, Intel Xeon)."]}